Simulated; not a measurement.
{"formula": "BaMgH4", "space_group": "Cmcm", "property": "lattice thermal conductivity", "of": {"temperature_K": 600}, "method": {"name": "the phonons' Boltzmann equation with three-phonon, four-phonon and isotope scattering, and wave-like tunnelling between branches, on forces from r²SCAN", "program": "The DFT code, phono3py 4.13 and FourPhonon 1.3, with our own scripts for the force constants", "known_error": "In our tests near 300 K, some in PBEsol, crystals that were too anharmonic for this method or had imaginary modes came out at 0.3 to 4 times the measured value."}, "notes": ["The crystal is taken as perfectly ordered, and any mixing of its elements on one kind of site, as in a solid solution, would usually lower the conductivity, and greatly if their masses differ widely.", "An element's sites are numbered in the order in which the structure lists them.", "Wavevectors q are in the reciprocal axes of the conventional cell. After ≡ comes the shortest equivalent one.", "The remaining notes are on the crystal's structure and ground state.", "The gap in r²SCAN is typically 20 to 30% too narrow, by our tests."], "caution": "Some of these results are doubtful; see the notes after them.", "values": {"conductivity_W_per_m_K": null}, "structure": {"cell": {"a": 4.17, "b": 13.681, "c": 5.68}, "sites": [["Ba", "4c", 0, 0.3629, 0.25], ["Mg", "4c", 0, 0.0961, 0.25], ["H", "4a", 0, 0, 0], ["H", "4c", 0, 0.5836, 0.25], ["H", "8f", 0, 0.1891, 0.0083]], "relaxed_in": "r²SCAN", "starting_structure": "a calculated one from the Materials Project"}, "ground_state": {"method": "r²SCAN", "program": "dft", "energy_above_hull_meV_per_atom": 5, "magnetic_order": "none"}, "notes_on_the_results": {"notes": ["The conductivity isn't settled, since at 600 K the calculated widths of its phonons are on average 20.3% of their frequencies, counting none as over 100%, and we trust this perturbation theory only up to 8%. Without four-phonon scattering, whose calculated rates are unsure once they are so high, the mean width would be 10.7%. The fitted force constants give no imaginary phonon.", "The solution itself came to 1.34 W/(m K), as a mean over directions. That and the figures below may be far off, and count as no values. In our tests, crystals that were too anharmonic mostly came out at 0.4 to 0.9 times their measured conductivities, but CuI at 4 times. The force constants were fitted to the forces in 118 randomly displaced supercells, with Born charges found by perturbation theory with r²SCAN.", "By direction, the solution came to 1.33 W/(m K) along a, 1.06 along b and 1.64 along c.", "The heat capacity is 2.44 MJ/(m³ K). In displacements as large as classical thermal motion's, the cubic forces are 27% of the harmonic ones. The strongest bonds set that figure, which says little of a loosely held atom. Over all the modes, most of which carry little heat, the phonons' widths are on average 20.3% of their frequencies, and would be 10.7% without four-phonon scattering. Four-phonon collisions make 33% of the scattering of those that carry the heat.", "Half of the heat is carried by phonons below 66 cm⁻¹, and nine tenths below 558, in a spectrum that reaches 1486. Half is carried by free paths of over 2.1 nm, in modes that hold 2.3% of the heat capacity. Half is carried by phonons that are faster than 2.5 km/s, and half by those that live longer than 1.3 ps. These medians follow whichever modes still carry the heat, so more scattering can raise them.", "By frequency, in steps of 100 cm⁻¹ from zero, the shares of the heat are 63, 11, 8, 2, 5, 2, 1, 3 and 2%, with 4% above 900. By branch, counted from the lowest at each wavevector, the first 6 carry 20, 20, 13, 2, 5 and 5%, and the other 30 together 35%.", "These are the 8 modes with the largest shares of the heat on this mesh of 702 wavevectors, each with its number of equivalent wavevectors, its frequency, speed and lifetime, and their joint share: branch 2 at q = (0, 1/3, 0), ×2, 22 cm⁻¹, 2.5 km/s, 36 ps, 5.3%; branch 1 at q = (1/13, 0, 0), ×2, 16 cm⁻¹, 2.6 km/s, 46 ps, 4.8%; branch 2 at q = (0, 0, 1/9), ×2, 25 cm⁻¹, 3.6 km/s, 13 ps, 2.9%; branch 1 at q = (0, 1/3, 1/9), ×4, 32 cm⁻¹, 3.0 km/s, 7.2 ps, 2.2%; branch 3 at q = (1/13, 0, 0), ×2, 29 cm⁻¹, 4.6 km/s, 5.9 ps, 1.9%; branch 3 at q = (0, 0, 1/9), ×2, 33 cm⁻¹, 4.9 km/s, 4.3 ps, 1.7%; branch 3 at q = (0, 1/3, 0), ×2, 39 cm⁻¹, 4.5 km/s, 3.3 ps, 1.5%; branch 3 at q = (1/13, 0, 1/9), ×4, 49 cm⁻¹, 4.9 km/s, 2.1 ps, 1.5%. The modes nearest Γ also stand for the longer waves that the mesh misses, so their shares, and those of the lowest frequencies, depend on the mesh. The four-phonon rates are sampled at random, so the lifetime and share of a mode that is scattered mostly that way can be far off.", "It would be 43% higher without four-phonon scattering, the same with one isotope of each element, and 1% lower by relaxation times, which treat every collision as resisting the flow. Tunnelling between modes gives 45% of it, or 0.60 W/(m K), which is left out of the shares of the heat above. Our own correction for the longest sound waves, which phono3py's mesh samples poorly, gives 7% of the conductivity. In grains of 100 nm, whose walls scatter every phonon, it is 1.26 W/(m K), or 94% as much. That includes 0.60 W/(m K) of tunnelling, which was calculated again with the walls' scattering added to the modes' widths. Of the heat in those grains, tunnelling aside, half is carried below 78 cm⁻¹ and nine tenths below 636, and the lowest three branches carry 48%. With tunnelling, the conductivity within such a grain is 1.24 W/(m K) along a, 0.97 along b and 1.57 along c. Tunnelling isn't calculated again for the mean values without four-phonon scattering and with one isotope of each element, but is held at 0.60 W/(m K).", "By the fitted force constants, the lowest optical mode at Γ is 30 cm⁻¹, with 56% of its kinetic energy on H (47% on H1) and 35% on Mg; and the lowest mode of the waves that double the cell, at the zone-boundary point q = (1, 0, 0) ≡ (0, 1, 0), is 53 cm⁻¹, moving the atoms mostly along c, with 83% of its kinetic energy on Ba and 15% on Mg. Under 40 cm⁻¹ the fit can be off by tens of cm⁻¹, and can hide a weak instability. A mode can be low because its atoms are heavy, so these shares needn't show which atom is held most loosely.", "At 600 K its phonons are strongly damped. Heat then also shifts their frequencies, which is left out, and can change the value by a third or more. Hydrogen's zero-point motion is large, and its effect on the force constants is left out. In our test, r²SCAN gave LiH 1.5 times its measured conductivity, and NaH 3 times a pressed pellet's.", "Its harmonic spectrum, by frozen waves, leaves it unsettled whether any mode is imaginary. The lowest came out at 11i cm⁻¹ at Γ."]}, "run_times": {"this_property": ["Drawing of randomly displaced supercells: 2 s on 4 vCPUs (AMD EPYC).", "r²SCAN single point, 96 runs: from 5 s (36 atoms, 18 k-points) to 15 s (60 atoms, 3×3×3 k-mesh) on 16 vCPUs, summing to 13 min.", "r²SCAN single point, 26 runs: from 8 s (36 atoms, 12 k-points) to 15 s (48 atoms, 8 k-points) on 4 vCPUs (AMD EPYC), summing to 4.2 min.", "r²SCAN DFPT permittivity and Born charges with their ground state (12 atoms, 72 k-points, further k-points of its own for the field's response): 12 s on 16 vCPUs (AMD EPYC).", "phono3py and FourPhonon, phonon Boltzmann transport with three-phonon scattering and randomly sampled four-phonon processes, after a fit of force constants to given forces (12 atoms, 702 three-phonon q-points): 3.2 min on 16 vCPUs (AMD EPYC).", "Together these used 4.7 vCPU-hours."]}}